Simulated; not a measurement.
{"formula": "Na4LiCe3Se8", "space_group": "R-3m", "property": "band gap", "method": {"name": "HSE06, without phonons or spin–orbit coupling", "program": "The DFT code, with its own PAW data", "known_error": "We have no test on such magnets, and in our tests on 44 magnetic insulators of 3d metals HSE06 missed the measured gap by 0.7 eV on average."}, "notes": ["The remaining notes are on the crystal's structure and ground state.", "r²SCAN leaves the 4f electron of trivalent Ce at the Fermi level, which can make an insulator a metal. A partly filled 4f shell has several states in r²SCAN, and a calculation can end in one that is up to 0.1 eV per atom above the lowest.", "r²SCAN+rVV10 can give a metal moments that are too large, or that the real one lacks, and can choose the wrong order."], "caution": "The crystal's structure or ground state is in some doubt; see the notes after the results.", "structure": {"cell": {"a": 8.367, "c": 20.356}, "sites": [["Na", "3a", 0, 0, 0], ["Na", "9e", 0.5, 0, 0], ["Li", "3b", 0, 0, 0.5], ["Ce", "9d", 0.5, 0, 0.5], ["Se", "6c", 0, 0, 0.2471], ["Se", "18h", 0.1649, 0.8351, 0.09]], "relaxed_in": "r²SCAN+rVV10", "starting_structure": "a calculated one from the Alexandria database"}, "values": {"band_gap_eV": 1.39, "gap_type": null, "least_direct_gap_eV": null, "sizes_of_the_largest_moments_within_atomic_spheres_μB": {"Ce": 1.0}}, "ground_state": {"method": "r²SCAN+rVV10", "program": "dft", "energy_above_hull_meV_per_atom": 23, "band_gap_eV": 0.0, "magnetic_order": "ferromagnetic", "kind_of_order_is_decided_in_this_method": false}, "notes_on_the_results": {"notes": ["By itself the majority spin has a gap of 1.39 eV, and the minority spin one of 1.50.", "The band edges were sought over the whole zone, but the least direct gap wasn't.", "HSE06's state is the lowest that the DFT code found in a search among other orbitals, spin states and valences, in the ground state's cell and magnetic order.", "It lies 23 meV per atom below the state that HSE06 reaches without a search, which has no gap.", "That search began from the moments of a lower state that a first one had met.", "Atoms of Ce whose moments are alike in size in r²SCAN+rVV10, at about 0.41 μB, have from 0.00 to 1.00 μB in it.", "Its electrons have less symmetry than the structure, which wasn't relaxed in that state.", "A distortion would probably widen the gap.", "Another start gave a gap of 1.26 eV on the k-mesh, and ended only 1.9 meV per atom higher, so the result hangs on a very small difference in energy.", "The search can miss a lower state, and doesn't try orders of the charges or orbitals that need a larger cell.", "The gap is from a k-mesh of 50 points, and changes by under 1% on one of 147.", "The structure was relaxed as a metal's, since r²SCAN+rVV10 leaves it no gap.", "The remaining notes are on the crystal's structure and ground state.", "The magnetic order is undecided, since the lowest states are too close to rank with confidence.", "The ground state's Fermi level lies less than 0.1 eV above a gap of about 0.6 eV, with 1 electron between them for every 16 atoms, and less than 0.1 eV below a gap of about 0.4 eV, with 2 holes between them for every 16 atoms."]}, "run_times": {"this_property": ["HSE06 single point (16 atoms, 50 k-points, spin-polarised): 82 s on 16 vCPUs (Intel Xeon).", "HSE06 first search for a lower state of the electrons (16 atoms, 50 k-points, spin-polarised): 38 min on 16 vCPUs (Intel Xeon).", "HSE06 single point from a lower state's moments (16 atoms, 50 k-points, spin-polarised): 94 s on 16 vCPUs (Intel Xeon).", "HSE06 search for a lower state of the electrons (16 atoms, 50 k-points, spin-polarised): 18 min on 16 vCPUs (Intel Xeon).", "HSE06 single point with a search for the band edges (16 atoms, 50 k-points, spin-polarised): 45 s on 16 vCPUs (Intel Xeon).", "HSE06 single point with a search for the band edges, on a denser k-mesh (16 atoms, 147 k-points, spin-polarised): 1.8 min on 16 vCPUs (Intel Xeon).", "Together these used 16 vCPU-hours."]}}